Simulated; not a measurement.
{"formula": "C10H5ClO3", "space_group": "P-1", "property": "Bader charges", "method": {"name": "r²SCAN+rVV10, with Bader's analysis of the density", "program": "our DFT code", "known_error": "In our tests on over 100 crystals, our DFT code's and VASP's mean charges of an element differed by 0.01 e in the median, and by about 0.3 e at most, in perchlorates, where our DFT code's match a calculation with all the electrons."}, "notes": ["Sites are numbered by element in the order of the structure's list, and are given only where an element's atoms differ by 0.05 e or more.", "A Bader charge is not an oxidation state: in a salt it's usually smaller, and in an alloy it also counts how the atoms share the space.", "Our own script averages the atoms' charges, and gives any maximum of the density on a bond between two like atoms of a non-metal or metalloid to those atoms.", "The remaining notes are on the crystal's structure and ground state.", "In a crystal of molecules, the gap in r²SCAN+rVV10 was typically 35 to 45% narrower than by G₀W₀ in our tests."], "structure": {"cell": {"a": 6.527, "b": 6.77, "c": 10.173, "alpha": 71.17, "beta": 85.38, "gamma": 69.55}, "sites": [["C", "2i", 0.0257, 0.1973, 0.3497], ["C", "2i", 0.0502, 0.2933, 0.6952], ["C", "2i", 0.0713, 0.2623, 0.8437], ["C", "2i", 0.0731, 0.7433, 0.9255], ["C", "2i", 0.1186, 0.7199, 0.07], ["C", "2i", 0.1411, 0.2046, 0.1203], ["C", "2i", 0.1928, 0.171, 0.2574], ["C", "2i", 0.1902, 0.7466, 0.6953], ["C", "2i", 0.2406, 0.7187, 0.8309], ["C", "2i", 0.2713, 0.2202, 0.8987], ["H", "2i", 0.0634, 0.1795, 0.4556], ["H", "2i", 0.1194, 0.6541, 0.3448], ["H", "2i", 0.3608, 0.1271, 0.2908], ["H", "2i", 0.4165, 0.2115, 0.8382], ["H", "2i", 0.4071, 0.6739, 0.8672], ["O", "2i", 0.2054, 0.2637, 0.6198], ["O", "2i", 0.3019, 0.6908, 0.1123], ["O", "2i", 0.3112, 0.1876, 0.0312], ["Cl", "2i", 0.3963, 0.7113, 0.5783]], "relaxed_in": "r²SCAN+rVV10", "starting_structure": "a measured one from the Crystallography Open Database"}, "values": {"mean_charges_e": {"C": 0.31, "H": 0.13, "O": -1.19, "Cl": -0.2}, "charges_of_unlike_sites_e": {"C1": 0.01, "C2": 1.02, "C3": 0.0, "C4": -0.02, "C5": 1.02, "C6": 0.43, "C7": 0.02, "C8": 0.06, "C9": 0.03, "C10": 0.54, "H1": 0.13, "H2": 0.09, "H3": 0.12, "H4": 0.18, "H5": 0.13}, "mean_basin_volumes_Å3": {"C": 9.0, "H": 5.8, "O": 16.4, "Cl": 29.9}}, "ground_state": {"method": "r²SCAN+rVV10", "program": "our DFT code", "energy_above_hull_meV_per_atom": 308, "magnetic_order": "none"}, "run_times": {"this_property": ["Our DFT code, r²SCAN+rVV10 single point with Bader charges (38 atoms, 120 k-points): 29 s on 16 vCPUs (Intel Xeon)."]}}